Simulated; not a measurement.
{"property": "formation energy and charge levels of a defect in a 2D semiconductor or insulator", "host": "monolayer ZrSe₂ (1T)", "formula": "ZrSe2", "defect": "the atoms of CO on a site of Se", "symbol": "CO_Se", "series": ["Groups on a site of Se, in monolayer ZrSe₂, with what is put in changing", "Monolayers with CO on the site of an anion, with the host changing"], "method": "Plane-wave PAW DFT in our DFT code, on a free-standing monolayer that repeats only in its plane, with no symmetry and no vibrations. r²SCAN+rVV10 made 92 rough relaxations in a cell of 36 sites at one k-point, from different sites, remade bonds, random moves and net spins, and from the lowest neutral shapes among 120 relaxations in a learned potential. The search had no starts from the learned potential PET-MAD. In 3,051 other cases its starts gave a neutral form over 0.1 eV (4% of a typical gap) below the other first starts' in 1.0%, and such a form of another defect in 2.4%. That test covered only neutral states. r²SCAN+rVV10 relaxed the lowest few at each charge in the main cell of 108 sites at Γ, and HSE06, which has no dispersion here, relaxed the lowest few of those, and each charge's shape at the next. r²SCAN+rVV10 also tried HSE06's lowest. rev-vdW-DF2 relaxed only r²SCAN+rVV10's lowest, or failing that HSE06's. Each of these three functionals has its own lattice, which is held. Forces were brought under 0.025 eV/Å. The charges from −2 to +2 were tried. The screened hybrid is a single point on HSE06's structure. It is r²SCAN with a share of exact exchange that follows the sheet's calculated screening, from 7% at short range to 100% at long range. Spin–orbit coupling is only in the values that name it, which are single points with any moment along the normal. Each listed charge's lowest state in the main cell was tested by our DFT code's search for lower electronic states. A charged cell is corrected to a lone defect by our own form of the dielectric-slab correction (after Komsa and others, Phys. Rev. X 4, 031044), with r²SCAN+rVV10's static polarisabilities and the far atoms' potentials.", "lab_check_and_known_error": "This kind missed its lab check for levels, sites and ionisation energies, and passed it for the type of doping. The levels were measured by tunnelling in Mo and W dichalcogenides on substrates, while these sheets are free, and are themselves uncertain by 0.1 to 0.35 eV. With spin–orbit shifts added, HSE06's one-electron levels missed 21 measured depths by 0.30 eV on average (14% of the gap, against a mark of 10%), mostly by being shallower, and ordered 87% of clearly different pairs rightly. Its charge transition levels missed 12 by 0.29 eV (15%), the screened hybrid's by 0.27 (14%), and both ordered only 55% rightly. HSE06 had the measured type of doping in 24 of 26 cases, and the site, shape or spin in 10 of 14, some of them measured on thicker crystals, and two hosts' ionisation energies missed by 3% on average. Before doubtful measurements were set aside those were 25 of 29, 10 of 15 and, for three hosts, 6%. No formation energy was checked against a measurement. In r²SCAN+rVV10, and mostly in Mo and W dichalcogenides, a cell about twice as large moved formation energies and levels by 0.02 eV on average (under 1% of the mean energy or gap), though a shallow carrier's can move by 0.2. In that functional VASP repeated 49 formation energies to 0.02 eV on average (0.7% of their mean size), and 99 levels to under 0.01 eV (0.3% of the gap). In 59 cases from across this kind, a search with three times the starts found an HSE06 state that was over 0.1 eV lower (4% of a typical gap) at 10 of 195 charges, by up to 0.85 eV, though at none in a Mo or W dichalcogenide.", "definitions": "A defect counts as named while its guests stay near their sites and no other atom leaves its own by most of a bond. Other defects of the same atoms, such as swaps, weren't searched in full. Charge transition levels are thermodynamic, between the lowest shapes and spins found at each charge, and include the weakly screened energy of charging a sheet in vacuum. Of the band gaps, only the screened hybrid's and G₀W₀'s have that energy too, so a level just beyond another method's edge (a negative depth) can be inside a free sheet's gap. The screened hybrid's depths can be a few tenths of an eV too large, as its gap is mostly wider than G₀W₀'s and lacks spin–orbit coupling. A substrate or a dielectric would narrow the gap, and make donors and acceptors shallower. A carrier spreads over the cell if its mean weight on the outer half of the atoms is over 60% of that on all. A charge that is only such a carrier isn't counted, and a method that doesn't hold a charge has no value for its levels. A defect that is positive at mid-gap acts as a donor, and one that is negative as an acceptor, while a neutral one may still be a deep trap. There two charges are given where a level lies within 0.1 eV, and a neutral defect's spread carrier counts as given up. The screening length is 2π times the in-plane polarisability. One-electron levels are Kohn–Sham eigenvalues above that method's valence band, aligned by the far atoms with no charge correction. They're among the ten bands on either side of the last filled one, less those that spread over the cell. Without spin or spin–orbit coupling each holds two electrons. HSE06's solid reservoirs have r²SCAN+rVV10's cells, which are scaled to its own minimum unless they hold layers, chains or molecules. In a limit that is rich in one of the host's elements, the monolayer sets the other's, and no further compound is considered. A method in which the monolayer is unstable against its elements has no such limits. Heights count from the bent sheet, and nearest atoms are in Å from the defect's middle, with z along the normal. Moments are Hirshfeld's. A small v is a vacancy.", "notes": ["CO_Se(+1) is counted, in r²SCAN+rVV10 and the runs that start from it, with another shape. There: One C lies 1.11 Å from the sheet's middle plane, bridging two atoms, with 2 Se at 1.93 Å and 3 Zr at 2.30 and 2.41 (×2) Å. One O lies 0.96 Å inwards and 0.20 Å sideways from a site of Se, with 3 Zr at 2.06 and 2.09 (×2) Å. Of the host's atoms, these have drawn together: Zr–Zr from 3.79 to 3.16 Å. Of the host's atoms, these have drawn apart: Se–Zr from 2.69 to 3.18 Å and Se–Zr from 2.69 to 3.19 Å. The sheet bends by 0.2 Å across the cell."], "host_values": {"lattice_constants_Å": {"HSE06": [3.792], "r²SCAN+rVV10": [3.793], "rev-vdW-DF2": [3.777]}, "bonds_in_HSE06_Å": {"Zr–Se": [2.69]}, "band_gap_eV": {"HSE06": 1.21, "screened hybrid": 1.82, "r²SCAN+rVV10": 0.84, "rev-vdW-DF2": 0.46, "r²SCAN+rVV10 with spin–orbit coupling": 0.69, "G₀W₀ from r²SCAN, on HSE06's structure": 1.74}, "valence_band_from_the_vacuum_eV": {"HSE06": -6.18, "screened hybrid": -6.5, "r²SCAN+rVV10": -5.99, "rev-vdW-DF2": -5.76, "r²SCAN+rVV10 with spin–orbit coupling": -5.83}, "static_screening_length_in_r²SCAN+rVV10_Å": 169.1, "carriers_trapped_by_the_perfect_sheet": {"about": "In the same cells and methods, the sheet with no defect was searched for a pair of holes or of electrons that traps itself, from joined atoms and broken bonds, and in HSE06 for a single carrier, from a few distortions. A positive depth means that they are lower trapped than in the band, and a negative one that the state is metastable. No barrier to trapping was calculated, and none of this was checked against a measurement.", "states": [{"carriers": "two holes", "structure_in_HSE06": "Of the host's atoms, these have drawn together: Se–Se from 3.79 to 2.39 Å. Of the host's atoms, these have drawn apart: Se–Zr from 2.69 to 3.69 Å (×2). The sheet bends by 0.3 Å across the cell.", "transition": "(+2/0)", "above_the_valence_band_eV": {"HSE06": -0.48, "screened hybrid": -0.25, "r²SCAN+rVV10": -0.73}}]}, "formation_energy_eV_per_formula_unit": {"HSE06": -4.71, "r²SCAN+rVV10": -4.49, "rev-vdW-DF2": -3.9}}, "formation_energy_when_neutral_eV": {"from graphite, O₂ gas and solid Se (P3_121)": {"HSE06": 0.79, "r²SCAN+rVV10": 0.55, "rev-vdW-DF2": 0.17}, "on the two limits": "They are lower bounds, since a guest's own compounds with the host's elements may form first, which can raise them by several eV.", "Zr-rich, with C from graphite and O from O₂ gas": {"HSE06": -1.56, "r²SCAN+rVV10": -1.69, "rev-vdW-DF2": -1.78}, "Se-rich, with C from graphite and O from O₂ gas": {"HSE06": 0.79, "r²SCAN+rVV10": 0.55, "rev-vdW-DF2": 0.17}}, "charge_with_the_Fermi_level_at_mid_gap": {"HSE06": "0", "screened hybrid": "0", "r²SCAN+rVV10": "0", "rev-vdW-DF2": "0"}, "charges_stable_within_the_gap": {"HSE06": [2, 0, -2], "screened hybrid": [2, 0, -2]}, "charge_transition_levels": [{"transition": "(+2/+1)", "caution": "Some of these results are doubtful; see the notes after them.", "from_the_vacuum_eV": {"HSE06": -5.41, "screened hybrid": -5.43, "r²SCAN+rVV10": -5.66, "r²SCAN+rVV10 with spin–orbit coupling": -5.68}, "above_the_valence_band_eV": {"HSE06": 0.77, "screened hybrid": 1.06, "r²SCAN+rVV10": 0.33, "r²SCAN+rVV10 with spin–orbit coupling": 0.15}, "below_the_conduction_band_eV": {"HSE06": 0.44, "screened hybrid": 0.76, "r²SCAN+rVV10": 0.51, "r²SCAN+rVV10 with spin–orbit coupling": 0.54}, "notes_on_the_results": {"caution": ["A carrier spreads over the cell, so this is a shallow, band-like level whose depth is mostly set by the cell's size, above all in the screened hybrid. In r²SCAN+rVV10 it moves by +0.02 eV from Γ to the zone's boundary. At the charge +1, r²SCAN+rVV10 has another shape or spin than HSE06, and rev-vdW-DF2 starts from that. In that shape the group has parted. In HSE06 the charge +1 is never the lowest (negative U)."]}}, {"transition": "(+1/0)", "caution": "Some of these results are doubtful; see the notes after them.", "from_the_vacuum_eV": {"HSE06": -6.16, "screened hybrid": -6.32, "r²SCAN+rVV10": -6.09, "r²SCAN+rVV10 with spin–orbit coupling": -6.06}, "above_the_valence_band_eV": {"HSE06": 0.02, "screened hybrid": 0.18, "r²SCAN+rVV10": -0.1, "r²SCAN+rVV10 with spin–orbit coupling": -0.23}, "below_the_conduction_band_eV": {"HSE06": 1.18, "screened hybrid": 1.65, "r²SCAN+rVV10": 0.95, "r²SCAN+rVV10 with spin–orbit coupling": 0.92}, "notes_on_the_results": {"caution": ["A carrier spreads over the cell at one of the two charges, so this value depends on the cell's size. In r²SCAN+rVV10 it moves by -0.12 eV from Γ to the zone's boundary. In HSE06 at the charge 0 the group has parted, so this level includes breaking its bond. At the charge +1, r²SCAN+rVV10 has another shape or spin than HSE06, and rev-vdW-DF2 starts from that. In that shape the group has parted. In HSE06 the charge +1 is never the lowest (negative U)."]}}, {"transition": "(0/-1)", "caution": "Some of these results are doubtful; see the notes after them.", "from_the_vacuum_eV": {"HSE06": -5.06, "screened hybrid": -5.17, "r²SCAN+rVV10": -5.15, "rev-vdW-DF2": -5.23, "r²SCAN+rVV10 with spin–orbit coupling": -5.15}, "above_the_valence_band_eV": {"HSE06": 1.12, "screened hybrid": 1.33, "r²SCAN+rVV10": 0.83, "rev-vdW-DF2": 0.53, "r²SCAN+rVV10 with spin–orbit coupling": 0.68}, "below_the_conduction_band_eV": {"HSE06": 0.09, "screened hybrid": 0.49, "r²SCAN+rVV10": 0.01, "rev-vdW-DF2": -0.07, "r²SCAN+rVV10 with spin–orbit coupling": 0.01}, "notes_on_the_results": {"caution": ["In HSE06 at the charge 0 the group has parted, so this level includes breaking its bond. In rev-vdW-DF2 a carrier spreads over the cell, unlike in HSE06. In HSE06 the charge -1 is never the lowest (negative U)."]}}, {"transition": "(-1/-2)", "caution": "Some of these results are doubtful; see the notes after them.", "from_the_vacuum_eV": {"HSE06": -5.5, "screened hybrid": -5.51, "r²SCAN+rVV10": -5.47, "rev-vdW-DF2": -5.36, "r²SCAN+rVV10 with spin–orbit coupling": -5.47}, "above_the_valence_band_eV": {"HSE06": 0.68, "screened hybrid": 0.99, "r²SCAN+rVV10": 0.51, "rev-vdW-DF2": 0.4, "r²SCAN+rVV10 with spin–orbit coupling": 0.36}, "below_the_conduction_band_eV": {"HSE06": 0.53, "screened hybrid": 0.84, "r²SCAN+rVV10": 0.33, "rev-vdW-DF2": 0.06, "r²SCAN+rVV10 with spin–orbit coupling": 0.33}, "notes_on_the_results": {"caution": ["In rev-vdW-DF2 a carrier spreads over the cell, unlike in HSE06. At the charge -2 the same atoms were 0.4 eV lower as another defect, in r²SCAN+rVV10's rough search, which isn't counted. In HSE06 the charge -1 is never the lowest (negative U)."]}}, {"transition": "(+2/0)", "caution": "Some of these results are doubtful; see the notes after them.", "from_the_vacuum_eV": {"HSE06": -5.78, "screened hybrid": -5.88, "r²SCAN+rVV10": -5.88, "rev-vdW-DF2": -5.9, "r²SCAN+rVV10 with spin–orbit coupling": -5.87}, "above_the_valence_band_eV": {"HSE06": 0.4, "screened hybrid": 0.62, "r²SCAN+rVV10": 0.11, "rev-vdW-DF2": -0.13, "r²SCAN+rVV10 with spin–orbit coupling": -0.04}, "below_the_conduction_band_eV": {"HSE06": 0.81, "screened hybrid": 1.2, "r²SCAN+rVV10": 0.73, "rev-vdW-DF2": 0.59, "r²SCAN+rVV10 with spin–orbit coupling": 0.73}, "notes_on_the_results": {"caution": ["In HSE06 at the charge 0 the group has parted, so this level includes breaking its bond."]}}, {"transition": "(0/-2)", "caution": "Some of these results are doubtful; see the notes after them.", "from_the_vacuum_eV": {"HSE06": -5.28, "screened hybrid": -5.34, "r²SCAN+rVV10": -5.31, "rev-vdW-DF2": -5.3, "r²SCAN+rVV10 with spin–orbit coupling": -5.31}, "above_the_valence_band_eV": {"HSE06": 0.9, "screened hybrid": 1.16, "r²SCAN+rVV10": 0.67, "rev-vdW-DF2": 0.46, "r²SCAN+rVV10 with spin–orbit coupling": 0.52}, "below_the_conduction_band_eV": {"HSE06": 0.31, "screened hybrid": 0.66, "r²SCAN+rVV10": 0.17, "rev-vdW-DF2": -0.01, "r²SCAN+rVV10 with spin–orbit coupling": 0.17}, "notes_on_the_results": {"caution": ["In HSE06 at the charge 0 the group has parted, so this level includes breaking its bond. At the charge -2 the same atoms were 0.4 eV lower as another defect, in r²SCAN+rVV10's rough search, which isn't counted."]}}], "agreement_of_the_methods": "HSE06, r²SCAN+rVV10 and rev-vdW-DF2 agree on the sign of the formation energy from the elements, and span 0.62 eV, or 78% of the largest. HSE06, screened hybrid, r²SCAN+rVV10 and rev-vdW-DF2 agree on its charge at mid-gap. From the vacuum, the 3 functionals' (+2/+1) levels span 0.25 eV, or 21% of HSE06's gap. From the vacuum, the 3 functionals' (+1/0) levels span 0.23 eV, or 19% of HSE06's gap. From the vacuum, the 4 functionals' (0/-1) levels span 0.17 eV, or 14% of HSE06's gap. From the vacuum, the 4 functionals' (-1/-2) levels span 0.15 eV, or 12% of HSE06's gap. From the vacuum, the 4 functionals' (+2/0) levels span 0.12 eV, or 10% of HSE06's gap. From the vacuum, the 4 functionals' (0/-2) levels span 0.06 eV, or 5% of HSE06's gap.", "states": [{"charge": 2, "method": "HSE06", "net_spin_μB": 0, "structure": "One C lies 0.24 Å outwards and 0.84 Å sideways from a site of Se, with 1 O at 1.12 Å and 1 Zr at 2.48 Å. From it, that site's other neighbours are 2 Zr at 3.69 Å. One O lies 1.22 Å outwards and 0.28 Å sideways from a site of Se, with 1 C at 1.12 Å. The sheet bends by 0.2 Å across the cell.", "Bader_charges_e": ["C +1.04", "O -1.15"], "one_electron_levels_in_the_gap_eV": {"HSE06": [], "r²SCAN+rVV10 with spin–orbit coupling": []}, "charge_correction_eV": 1.65, "nearest_atoms": ["C -0.24 0.14 1.63", "O 0.24 -0.14 2.60", "Zr -1.62 0.94 -0.27", "Se -3.28 -0.27 1.43", "Se -1.40 2.98 1.42", "Zr 0.48 -2.81 -0.46", "Zr 2.68 0.99 -0.47", "Se 2.28 -3.49 1.33", "Se 4.16 -0.23 1.33", "Se 2.38 2.89 1.34", "Se -1.31 -3.51 1.35", "Se -1.38 -1.33 -1.65", "Se 0.46 1.86 -1.66", "Se 2.32 -1.34 -1.71"]}, {"charge": 1, "method": "HSE06", "net_spin_μB": 1, "structure": "One C lies 0.22 Å outwards and 0.83 Å sideways from a site of Se, with 1 O at 1.12 Å and 1 Zr at 2.48 Å. From it, that site's other neighbours are 2 Zr at 3.67 Å. One O lies 1.20 Å outwards and 0.27 Å sideways from a site of Se, with 1 C at 1.12 Å. The sheet bends by 0.2 Å across the cell.", "Bader_charges_e": ["C +1.04", "O -1.15"], "electrons_spread_over_the_cell": 1, "one_electron_levels_in_the_gap_eV": {"HSE06": [], "r²SCAN+rVV10 with spin–orbit coupling": ["0.13: empty"]}, "charge_correction_eV": 0.45, "nearest_atoms": ["C -0.24 0.14 1.62", "O 0.24 -0.14 2.60", "Zr -1.64 0.95 -0.25", "Se -1.42 2.98 1.44", "Se -3.29 -0.26 1.44", "Zr 0.47 -2.81 -0.44", "Zr 2.67 1.00 -0.44", "Se 2.28 -3.50 1.34", "Se 4.16 -0.22 1.34", "Se 2.38 2.90 1.36", "Se -1.32 -3.51 1.36", "Se 0.45 1.87 -1.63", "Se -1.39 -1.32 -1.63", "Se 2.31 -1.34 -1.69"], "next_states_found": [{"higher_by_eV": {"HSE06": 0.04}, "net_spin_μB": 1, "structure": "One C lies 1.15 Å from the sheet's middle plane, bridging two atoms, with 2 Se at 1.90 Å and 3 Zr at 2.36 and 2.40 (×2) Å. One O lies 0.94 Å inwards and 0.21 Å sideways from a site of Se, with 3 Zr at 2.05 and 2.08 (×2) Å. Of the host's atoms, these have drawn together: Zr–Zr from 3.79 to 3.15 Å. Of the host's atoms, these have drawn apart: Se–Zr from 2.69 to 3.27 Å and Se–Zr from 2.69 to 3.28 Å. The sheet bends by 0.2 Å across the cell."}]}, {"charge": 0, "method": "HSE06", "net_spin_μB": 0, "structure": "One C lies 0.24 Å from the sheet's middle plane, with 2 Se at 1.96 and 1.98 Å and 3 Zr at 2.19, 2.21 and 2.27 Å. One O lies 0.91 Å inwards and 0.25 Å sideways from a site of Se, with 3 Zr at 2.05, 2.09 and 2.15 Å. Of the host's atoms, these have drawn together: Zr–Zr from 3.79 to 3.32 Å and Zr–Zr from 3.79 to 3.42 Å.", "Bader_charges_e": ["C -1.24", "O -1.32"], "one_electron_levels_in_the_gap_eV": {"HSE06": [], "r²SCAN+rVV10 with spin–orbit coupling": []}, "nearest_atoms": ["C 1.08 -0.80 0.15", "O -1.08 0.80 0.57", "Se 1.00 -2.39 1.30", "Se 1.03 -0.54 -1.81", "Zr -2.69 1.84 -0.17", "Zr -1.09 -1.18 -0.07", "Zr 0.91 1.46 0.12", "Zr 3.19 -1.33 -0.06", "Se 3.11 0.80 1.64", "Se -0.75 2.93 -1.66", "Se -2.92 -0.33 -1.79", "Se 0.98 3.85 1.56", "Se -4.60 0.78 1.44", "Se -2.76 3.96 1.47", "Se -2.80 -2.46 1.48", "Se -0.91 -3.51 -1.65", "Se 3.03 -3.55 -1.65", "Zr 1.04 -4.77 -0.33"], "next_states_found": [{"higher_by_eV": {"HSE06": 0.06}, "net_spin_μB": 0, "structure": "One C lies 1.04 Å from the sheet's middle plane, in a hollow, with 2 Se at 1.95 Å and 3 Zr at 2.15 and 2.37 (×2) Å. One O lies 0.95 Å inwards and 0.21 Å sideways from a site of Se, with 3 Zr at 2.05 and 2.08 (×2) Å. Of the host's atoms, these have drawn together: Zr–Zr from 3.79 to 3.13 Å. The sheet bends by 0.2 Å across the cell."}, {"higher_by_eV": {"HSE06": 0.95}, "net_spin_μB": 2, "structure": "One C lies 0.60 Å inwards and 0.27 Å sideways from a site of Se, with 1 O at 1.29 Å and 3 Zr at 2.10 and 2.32 (×2) Å. One O lies 0.87 Å sideways from a site of Se, with 1 C at 1.29 Å and 2 Zr at 2.24 Å."}]}, {"charge": -1, "method": "HSE06", "net_spin_μB": 1, "structure": "One C lies 0.62 Å inwards and 0.27 Å sideways from a site of Se, with 1 O at 1.28 Å and 3 Zr at 2.10 and 2.31 (×2) Å. One O lies 0.05 Å inwards and 0.87 Å sideways from a site of Se, with 1 C at 1.28 Å and 2 Zr at 2.25 Å.", "largest_moments_μB": ["C 0.32", "O 0.15", "Zr 0.15", "Zr 0.08", "Zr 0.08"], "Bader_charges_e": ["C -0.21", "O -1.24"], "one_electron_levels_in_the_gap_eV": {"HSE06": ["0.73: down, empty, 43% on Zr, 25% on Se, 23% on C, 9% on O"], "r²SCAN+rVV10 with spin–orbit coupling": ["0.17: empty"]}, "charge_correction_eV": 0.41, "nearest_atoms": ["C 0.00 -0.57 0.95", "O 0.00 0.57 1.54", "Zr 0.00 -2.33 -0.19", "Zr 1.79 0.69 0.19", "Zr -1.79 0.69 0.19", "Se 1.92 3.04 1.64", "Se -1.93 3.04 1.64", "Se 0.00 1.87 -1.48", "Se -2.00 -1.33 -1.64", "Se 2.00 -1.33 -1.64", "Se 1.84 -3.58 1.47", "Se -1.85 -3.58 1.47", "Zr 0.00 4.04 0.07", "Se -3.77 -0.36 1.64", "Se 3.77 -0.36 1.64"], "next_states_found": [{"higher_by_eV": {"HSE06": 0.25}, "net_spin_μB": 1, "structure": "One C lies 0.60 Å inwards and 0.28 Å sideways from a site of Se, with 1 O at 1.33 Å and 3 Zr at 2.02 and 2.24 (×2) Å. One O lies 0.90 Å sideways from a site of Se, with 1 C at 1.33 Å and 2 Zr at 2.19 Å. Of the host's atoms, these have drawn together: Zr–Zr from 3.79 to 3.39 Å (×3)."}]}, {"charge": -2, "method": "HSE06", "net_spin_μB": 0, "structure": "One C lies 0.60 Å inwards and 0.28 Å sideways from a site of Se, with 1 O at 1.33 Å and 3 Zr at 2.01 and 2.23 (×2) Å. One O lies 0.90 Å sideways from a site of Se, with 1 C at 1.33 Å and 2 Zr at 2.19 Å. Of the host's atoms, these have drawn together: Zr–Zr from 3.79 to 3.38 Å (×2) and Zr–Zr from 3.79 to 3.39 Å.", "Bader_charges_e": ["C -0.51", "O -1.23"], "one_electron_levels_in_the_gap_eV": {"HSE06": [], "r²SCAN+rVV10 with spin–orbit coupling": []}, "charge_correction_eV": 1.66, "nearest_atoms": ["C 0.00 -0.59 0.97", "O 0.00 0.59 1.59", "Zr 0.00 -2.27 -0.15", "Zr 1.69 0.64 0.20", "Zr -1.69 0.64 0.20", "Se 1.92 3.04 1.65", "Se -1.92 3.03 1.65", "Se 0.00 1.90 -1.50", "Se 2.01 -1.36 -1.64", "Se -2.01 -1.35 -1.65", "Se 1.86 -3.61 1.48", "Se -1.87 -3.61 1.48", "Zr 0.00 4.00 0.10", "Se -3.77 -0.36 1.63", "Se 3.77 -0.36 1.63"]}], "lowest_neutral_shapes_of_the_search": [{"method": "r²SCAN+rVV10, roughly, in the small cell", "above_the_lowest_eV": 0.0, "net_spin_μB": 0, "structure": "One C lies 0.25 Å from the sheet's middle plane, in a hollow, with 2 Se at 1.98 Å and 3 Zr at 2.19, 2.22 and 2.29 Å. One O lies 0.88 Å inwards and 0.25 Å sideways from a site of Se, with 3 Zr at 2.07, 2.10 and 2.15 Å. Of the host's atoms, these have drawn together: Zr–Zr from 3.79 to 3.34 Å and Zr–Zr from 3.79 to 3.42 Å."}, {"method": "r²SCAN+rVV10, roughly, in the small cell", "above_the_lowest_eV": 0.05, "net_spin_μB": 0, "structure": "One C lies 1.05 Å from the sheet's middle plane, in a hollow, with 2 Se at 1.97 Å and 3 Zr at 2.17 and 2.38 (×2) Å. One O lies 0.92 Å inwards and 0.22 Å sideways from a site of Se, with 3 Zr at 2.06 and 2.10 (×2) Å. Of the host's atoms, these have drawn together: Zr–Zr from 3.79 to 3.15 Å."}, {"method": "r²SCAN+rVV10, roughly, in the small cell", "above_the_lowest_eV": 0.66, "net_spin_μB": 0, "structure": "One C lies 0.43 Å inwards and 0.43 Å sideways from a site of Se, with 1 O at 1.22 Å and 2 Zr at 2.17 and 2.37 Å. From it, that site's other neighbours are 1 Zr at 3.06 Å. One O lies 0.22 Å outwards and 0.68 Å sideways from a site of Se, with 1 C at 1.22 Å and 1 Zr at 2.27 Å."}, {"method": "r²SCAN+rVV10, roughly, in the small cell", "above_the_lowest_eV": 0.67, "net_spin_μB": 2, "structure": "One C lies 0.57 Å inwards and 0.30 Å sideways from a site of Se, with 1 O at 1.24 Å and 3 Zr at 2.17 and 2.49 (×2) Å. One O lies 0.78 Å sideways from a site of Se, with 1 C at 1.24 Å and 2 Zr at 2.44 Å."}], "run_times": ["r²SCAN+rVV10 single point in our DFT code (36 atoms): 15 s on 4 vCPUs (AMD EPYC).", "r²SCAN+rVV10 rough relaxations of the search, up to eight in turn, in our DFT code, 19 runs (37 atoms): 49 to 1,156 s each on 4 vCPUs (AMD EPYC 9755).", "relaxations with a learned potential, and not DFT (37 atoms): 4 s on one shared H100.", "r²SCAN+rVV10 single point in our DFT code, 7 runs (108 to 109 atoms): 99 to 343 s each on 16 vCPUs (AMD EPYC, AMD EPYC 9755).", "r²SCAN+rVV10 relaxation in our DFT code, 13 runs (109 atoms): 317 to 863 s each on 16 vCPUs (AMD EPYC 9755, Intel Xeon 6975P-C).", "HSE06 single point in our DFT code (108 atoms): 17 s on one H200.", "HSE06 relaxation in our DFT code, 13 runs (109 atoms): 20 to 42 s each on one H100.", "HSE06 search for a lower electronic state in our DFT code, 7 runs (109 atoms): 52 to 88 s each on one H100.", "r²SCAN+rVV10 search for a lower electronic state in our DFT code, 5 runs (109 atoms): 583 to 802 s each on 16 vCPUs (AMD EPYC 9755).", "screened hybrid single point in our DFT code (108 atoms): 40 s on one H200.", "screened hybrid single point with a search for a lower electronic state in our DFT code, 5 runs (109 atoms): 71 to 219 s each on one H100.", "rev-vdW-DF2 single point in our DFT code (108 atoms): 76 s on 16 vCPUs (AMD EPYC).", "rev-vdW-DF2 relaxation with a search for a lower electronic state in our DFT code, 5 runs (109 atoms): 275 to 1,101 s each on 16 vCPUs (AMD EPYC 9755).", "r²SCAN+rVV10 spin–orbit single point in our DFT code (108 atoms): 14 s on one H200.", "r²SCAN+rVV10 spin–orbit single point with a search for a lower electronic state in our DFT code, 5 runs (109 atoms): 31 to 66 s each on one H100.", "r²SCAN+rVV10 search for a lower electronic state in our DFT code, in which at least one calculation stopped for want of memory (109 atoms): 481 s on 16 vCPUs (AMD EPYC 9755).", "r²SCAN+rVV10 search for a lower electronic state in our DFT code (109 atoms): 19 s on one H100."]}